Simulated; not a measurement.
{"formula": "SrBi(BO3)2", "space_group": "C2/c", "property": "band gap", "method": {"name": "HSE06, without phonons or spin–orbit coupling, but for the values that name the coupling", "program": "dft", "known_error": "In our tests HSE06 closed several narrow gaps, of up to 0.3 eV, and an optical one of 0.75 eV. A zero can also be false where the real crystal has a lower symmetry."}, "notes": ["The calculation keeps the crystal's symmetry, so it could miss a gap that needs orbitals or charges to order, or atoms to pair."], "caution": "The crystal's structure or ground state is in some doubt; see the notes after the results.", "structure": {"cell": {"a": 8.777, "b": 9.703, "c": 6.547, "beta": 107.91}, "sites": [["Sr", "4e", 0, 0.1153, 0.25], ["Bi", "4e", 0, 0.6731, 0.25], ["B", "8f", 0.2266, 0.4055, 0.2261], ["O", "8f", 0.1112, 0.3187, 0.1081], ["O", "8f", 0.1213, 0.14, 0.6591], ["O", "8f", 0.2111, 0.4545, 0.7452]], "relaxed_in": "r²SCAN", "starting_structure": "a calculated one from the Alexandria database"}, "values": {"band_gap_eV": 0.0, "band_gap_with_spin_orbit_eV": 0.0}, "ground_state": {"method": "r²SCAN", "program": "dft", "energy_above_hull_meV_per_atom": 63, "band_gap_eV": 0.0, "band_gap_with_spin_orbit_eV": 0.0, "magnetic_order": "none"}, "notes_on_the_results": {"notes": ["When HSE06 is made self-consistent with spin–orbit coupling, there is still no gap.", "The remaining notes are on the crystal's structure and ground state.", "By the formula's charges, its Bi has a partly filled s shell, so in the real crystal those ions may split into two valences and open a gap. In our tests BaBiO₃, SrBiO₃ and BiO₂ were metals with one Bi site, but had gaps in lower forms with two."]}, "run_times": {"this_property": ["HSE06 single point with band energies (20 atoms, 60 k-points, bands at 6 k-points): 3.6 min on 16 vCPUs (AMD EPYC).", "r²SCAN+SOC single point with band energies (20 atoms, 5×5×5 k-mesh, with a search for the band edges over many further k-points): 26 s on 16 vCPUs (AMD EPYC).", "HSE06+SOC single point with band energies (20 atoms, 60 k-points, bands at 1 k-point): 8.6 min on 32 vCPUs (AMD EPYC).", "Together these used 5.7 vCPU-hours."]}}